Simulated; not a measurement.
{"formula": "ScZrTaO6", "space_group": "P4_2nm", "property": "band gap under pressure", "method": {"name": "r²SCAN, from cells of slightly less and more volume with the shape and atoms relaxed, at 0 K", "program": "dft", "known_error": "In our tests of r²SCAN on nine mostly stiff crystals without moments, the gap's dE/d ln V was on average 1.0 eV from the measured one and its dE/dP 7 meV per GPa, though a soft crystal's error per GPa can be many times that."}, "notes": ["The slopes leave out spin–orbit coupling, which can change them.", "The remaining notes are on the crystal's structure and ground state.", "In a wide-gap oxide of Ti, V, Nb, Ta, Mo or W, the gap in r²SCAN is typically 0 to 15% below the measured edge of absorption, by our tests."], "values": {"gap_slope_with_pressure_meV_per_GPa": 16.4, "gap_slope_with_log_volume_eV": -3.46, "least_direct_gap_slope_with_log_volume_eV": -2.31, "hydrostatic_bulk_modulus_GPa": 211}, "structure": {"cell": {"a": 4.799, "c": 9.518}, "sites": [["Sc", "2a", 0, 0, 0], ["Zr", "2a", 0, 0, 0.333], ["Ta", "2a", 0, 0, 0.6671], ["O", "4c", 0.1907, 0.1907, 0.5089], ["O", "4c", 0.1918, 0.1918, 0.8252], ["O", "4c", 0.205, 0.205, 0.1688]], "relaxed_in": "r²SCAN", "starting_structure": "a calculated one from the Alexandria database"}, "ground_state": {"method": "r²SCAN", "program": "dft", "energy_above_hull_meV_per_atom": 37, "band_gap_eV": 3.83, "band_gap_with_spin_orbit_eV": 3.8, "magnetic_order": "none"}, "notes_on_the_results": {"notes": ["With 2% less and more volume (steps of 0.02 in ln V), and the shape and atoms relaxed, the pressure changes by +4.41 and −4.03 GPa, which is a bulk modulus of 211 GPa. Each 1% of volume changes a by 0.40% and c by 0.21%.", "The r²SCAN gap changes by +70 meV when squeezed and by −68 meV when stretched, so dE/d ln V is −3.46 eV and dE/dP is 16.4 meV per GPa.", "The least direct gap changes by +47 meV when squeezed and by −46 meV when stretched, so its dE/d ln V is −2.31 eV and its dE/dP is 11.0 meV per GPa."]}, "run_times": {"this_property": ["r²SCAN relaxation in a fixed cell, 5 runs (18 atoms, 192 k-points): from 9 s (1 step) to 20 s (4 steps) on 16 vCPUs (AMD EPYC), summing to 75 s.", "r²SCAN single point with band energies, 3 runs (18 atoms, 75 k-points): from 15 s (bands at 24 k-points) to 17 s (bands at 32 k-points) on 4 vCPUs (AMD EPYC), summing to 49 s.", "Together these used 23 vCPU-minutes."]}}